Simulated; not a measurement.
{"formula": "Sc6Ni5Rh", "space_group": "Cmmm", "property": "plasma frequency and Fermi velocity", "method": {"name": "r²SCAN", "program": "The DFT code and BoltzTraP2 26.3.1", "known_error": "In our tests on 28 metals, its plasma frequencies missed the measured ones by 13% in the median and were mostly too high, most of all in the magnets Fe and FeSn, at 1.7 and 2.6 times the measured."}, "notes": ["BoltzTraP2 interpolated the bands from 3381 irreducible k-points. The sums over the Fermi surface are at 300 K, without spin–orbit coupling. The plasma frequency is Drude's, unscreened. All electrons are taken to have one mean free path λ, which isn't calculated. Correlations that make electrons heavier are left out."], "values": {"plasma_frequency_eV": 5.73, "rms_fermi_velocity_1e5_m_per_s": 5.64, "resistivity_times_mean_free_path_1e-16_ohm_m2": 8.64, "lowest_plasma_frequency_eV": 5.67, "highest_plasma_frequency_eV": 5.77, "resistivity_times_mean_free_path_along_best_axis_1e-16_ohm_m2": 8.52, "resistivity_times_mean_free_path_along_worst_axis_1e-16_ohm_m2": 8.84}, "structure": {"cell": {"a": 4.47, "b": 13.412, "c": 6.315}, "sites": [["Sc", "4k", 0, 0, 0.2472], ["Sc", "8n", 0, 0.3321, 0.2486], ["Ni", "2b", 0.5, 0, 0], ["Ni", "4i", 0, 0.1655, 0], ["Ni", "4j", 0, 0.1663, 0.5], ["Rh", "2c", 0.5, 0, 0.5]], "relaxed_in": "r²SCAN", "starting_structure": "a calculated one from the Alexandria database"}, "ground_state": {"method": "r²SCAN", "program": "dft", "energy_above_hull_meV_per_atom": 8, "magnetic_order": "none"}, "notes_on_the_results": {"notes": ["The plasma frequency is 5.77 eV along a, 5.73 along c and 5.67 along b, with a root mean square of 5.73. On their own k-mesh, these sums have 0.62 states per eV and atom at the Fermi level.", "The resistivity times λ is 8.52 × 10⁻¹⁶ Ω m² along c, 8.56 along a and 8.84 along b, with a harmonic mean of 8.64."]}, "run_times": {"this_property": ["r²SCAN single point with band energies, 13 runs (12 atoms, 216 k-points): from 11 s (bands at 83 k-points) to 40 s (bands at 846 k-points) on 16 vCPUs (AMD EPYC), summing to 4.9 min.", "BoltzTraP2, band interpolation and Boltzmann transport, 4 runs (12 atoms, 7 bands): from 4 s (83 irreducible k-points) to 10 s (1,222 irreducible k-points) on 4 vCPUs (AMD EPYC), summing to 26 s.", "BoltzTraP2, band interpolation and Boltzmann transport (12 atoms, 7 bands, 3,381 irreducible k-points): 64 s on 32 vCPUs (AMD EPYC).", "Together these used 1.9 vCPU-hours."]}}